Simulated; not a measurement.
{"formula": "TlCl", "space_group": "Pm-3m", "property": "the optical frequencies, with the atoms that move in each", "method": {"name": "lattice dynamics at Γ, starting from the crystal as relaxed in SCAN", "program": "VASP 6.6.1", "run_in": "SCAN", "as_run": ["VASP calculated the vibrations at Γ from displacements in SCAN, for the relaxed crystal."], "in_general": "The harmonic frequencies at the zone centre of the primitive cell are calculated in the ground state's own method and magnetic order, for a metal or an insulator. They leave out the longitudinal shift, anharmonicity and the rest of the zone, so they can't show that a crystal is stable. Against 15 or more crystals' measurements, r²SCAN's and HSE06's highest frequency was typically 2 or 3% off, more if soft. Our DFT code gives the force constants, or VASP the forces on displaced atoms, from which our own scripts take them. The scripts impose the crystal's symmetry and the acoustic sum rule, and find the modes."}, "notes": ["VASP calculated the vibrations at Γ from displacements in SCAN, for the relaxed crystal."], "values": {"lowest_optical_vibration_at_Γ_in_cm⁻¹": 48, "highest_vibration_at_Γ_without_the_longitudinal_shift_in_cm⁻¹": 48}, "structure": {"cell": {"a": 3.819}, "sites": [["Tl", "1a", 0, 0, 0], ["Cl", "1b", 0.5, 0.5, 0.5]], "relaxed_in": "SCAN", "starting_structure": "a measured one from the Crystallography Open Database"}, "notes_on_the_results": {"notes": ["Optical vibrations at Γ in cm⁻¹: 48 (×3). Its kinetic energy is 85% Cl and 15% Tl. In a polar crystal these are the transverse frequencies.", "Each element's frequency in cm⁻¹, if one of its atoms moved in every primitive cell, all in step, with the other atoms held, as a root mean square over sites and directions: Tl 19 and Cl 45. That leaves out the forces between an atom and its own copies, the nearest 3.8 Å away, so an atom that moved alone could be far faster. The root mean square of all the frequencies at Γ, with the three acoustic ones as zero, is 34 cm⁻¹."]}, "run_times": {"this_calculation": ["VASP, SCAN forces in one displaced cell for Γ phonons, 4 runs (2 atoms, 256 k-points): 20 to 39 s each on 16 vCPUs, summing to 2.0 min."]}}